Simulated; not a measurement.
{"formula": "Y3Ir2In3", "space_group": "P-62m", "property": "phonon-limited electrical resistivity", "method": {"name": "Harmonic phonons and their coupling to the electrons by linear response in r²SCAN, without spin–orbit coupling, and then the Boltzmann equation, whose result our own script scales to the converged plasma energy", "program": "dft", "known_error": "In our tests it gave 0.35 to 1.6 times the measured resistivities of 37 compounds, and typically 0.85 times."}, "notes": ["The mesh of phonons stands for a supercell 11 Å wide. The electrons' smearing of 0.4 eV, with which the phonons were calculated, can hide a weak charge-density wave. For the sums over the Fermi surface, the phonons and their coupling were interpolated onto a much denser mesh.", "The resistivity that is given without an axis is the inverse of the conductivity's mean over directions, the mean free path is a mean too, and the plasma energy a root mean square.", "Spin–orbit coupling is left out, which may matter with Ir.", "In our tests on 20 superconductors, λ in r²SCAN was typically 1.5 times the value inferred from experiment."], "caution": "Some of these results are doubtful; see the notes after them.", "values": {"resistivity_300K_microohm_cm": 54, "resistivity_by_axis_300K_microohm_cm": {"a": 59, "c": 46}, "resistivity_rise_300K_percent_per_K": 0.34, "resistivity_77K_microohm_cm": 12, "resistivity_of_8nm_wire_along_best_of_three_axes_300K_microohm_cm": 56, "current_weighted_mean_free_path_300K_nm": 4.0, "drude_lifetime_300K_fs": 6.0, "electronic_thermal_conductivity_by_wiedemann_franz_300K_W_per_m_K": 14, "plasma_energy_eV": 3.9, "plasma_energy_by_axis_eV": {"a": 3.4, "c": 4.7}, "root_mean_square_fermi_speed_1e6_m_per_s": 0.48, "states_of_both_spins_at_fermi_level_per_eV_per_atom": 0.58, "electron_phonon_coupling_lambda": 0.65, "transport_electron_phonon_coupling": 0.76, "phonon_energy_below_which_half_of_the_transport_coupling_lies_meV": 8.5, "phonon_energy_below_which_half_of_the_resistivity_at_77K_lies_meV": 7.7}, "structure": {"cell": {"a": 7.551, "c": 3.707}, "sites": [["Y", "3f", 0.4207, 0, 0], ["Ir", "2d", "1/3", "2/3", 0.5], ["In", "3g", 0.7636, 0, 0.5]], "relaxed_in": "r²SCAN", "starting_structure": "a calculated one from the Alexandria database"}, "ground_state": {"method": "r²SCAN", "program": "dft", "energy_above_hull_meV_per_atom": 48, "magnetic_order": "none"}, "notes_on_the_results": {"notes": ["In μΩ cm, the resistivity is 1207 times the transport coupling, λ_tr, over the square of the plasma energy in eV, times 0.99 for how fully 300 K excites the phonons, and times 0.91 for the rest: the current favours the states that scatter least, and the bands change within kT of the Fermi level. The rise with temperature and the value at 77 K are by Ziman's formula, which at 77 K lay 10 to 80% above the full Boltzmann equation in our tests.", "The wire is a square one along c, the best of three directions at right angles, whose walls scatter every electron diffusely. Wires in other directions may differ: in our two tests on cubic metals, they gave up to 7% more in NiAl, and about twice as much in ReO₃.", "The mean free path isn't scaled to the converged plasma energy, and its convergence with the mesh for the Fermi surface wasn't checked. With an eighth of the points on the mesh for the Fermi surface, the resistivity comes out within 1%, and the wire's differs by under 1%. The full mesh's density of states is within 3% of the converged one. The phonons' own mesh wasn't refined. At q = (0, 0, 0.5) and q = (0.5, 0, 0.5) in the reciprocal axes of the cell that is given, where a distortion would double the primitive cell, the phonons are merely interpolated, so an instability there could be missed."]}, "run_times": {"this_property": ["r²SCAN single point, 2 runs (8 atoms): 8 s (54 k-points) and 26 s (637 k-points) on 4 vCPUs (Intel Xeon).", "r²SCAN relaxation (8 atoms, 250 k-points, 5 steps): 30 s on 4 vCPUs (Intel Xeon).", "r²SCAN relaxation (8 atoms, 637 k-points, 5 steps): 10 s on 16 vCPUs (Intel Xeon).", "r²SCAN DFPT electron–phonon coupling with its ground state, Boltzmann resistivity and Eliashberg equations (8 atoms, 324 k-points, 12-point q-mesh, 6,144-point fine k- and q-mesh): 11 min on 60 vCPUs (Intel Xeon).", "Together these used 11 vCPU-hours."]}}